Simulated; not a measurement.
{"formula": "Rb2CeCuCl8", "space_group": "P-1", "property": "magnetic ground state among collinear orders", "method": {"name": "r²SCAN+rVV10", "program": "dft", "known_error": "On insulators without a U in our tests, it told rightly whether a magnet has a net moment or is an antiferromagnet in 124 of 135, missed measured ordered moments by 0.4 μB on average, and gave an order to 9 of 22 that really have none. Its competing phases and elements may have used any of our builds. Put on one zero, their energies agreed within 0.13 meV per atom in nine of ten, but about one magnetic run in fifty ended in another state."}, "notes": ["The moments are spins alone, and a site's is that within a sphere whose radius is about 0.4 of its atom's shortest bond.", "A label such as Cl1 counts that element's sites, in the structure's order.", "r²SCAN binds monovalent Cu in halides too weakly against divalent Cu and the metal, by 0.3 to 0.5 eV for each Cu atom in our tests against measurement. So it makes the real CuCl, CuBr and CuI unstable, and halides with less Cu too stable.", "Without a U, the gap in r²SCAN+rVV10 of a compound with moments on an open d shell can be several times too narrow."], "caution": "Some of these results are doubtful; see the notes after them.", "values": {"magnetic_order": "antiferromagnetic", "kind_of_order_is_decided_in_this_method": true, "net_moment_μB_per_formula_unit": 0.0, "site_moments_μB": {"Cu": [0.58, -0.58], "Cl1": [0.07, -0.07], "Cl2": [0.08, -0.08]}, "list_of_orders": [{"order": "the ground state's order (spins opposed in all of the Cu–Cu pairs at 6.74 Å, none at 7.43 Å and none at 8.06 Å)", "energy_meV_per_magnetic_atom": -1.1}, {"order": "spins opposed in all of the Cu–Cu pairs at 6.74 Å, all at 7.43 Å and none at 8.06 Å", "energy_meV_per_magnetic_atom": -1.1}, {"order": "spins opposed in none of the Cu–Cu pairs at 6.74 Å, none at 7.43 Å and all at 8.06 Å", "energy_meV_per_magnetic_atom": -0.7}, {"order": "spins opposed in none of the Cu–Cu pairs at 6.74 Å, all at 7.43 Å and all at 8.06 Å", "energy_meV_per_magnetic_atom": -0.7}, {"order": "parallel spins", "energy_meV_per_magnetic_atom": 0}]}, "structure": {"cell": {"a": 6.741, "b": 7.431, "c": 8.057, "alpha": 75.61, "beta": 72.07, "gamma": 73.43}, "sites": [["Rb", "2i", 0.3922, 0.3613, 0.3245], ["Ce", "1a", 0, 0, 0], ["Cu", "1b", 0, 0, 0.5], ["Cl", "2i", 0.1408, 0.6909, 0.5541], ["Cl", "2i", 0.2344, 0.0263, 0.2069], ["Cl", "2i", 0.1853, 0.6413, 0.015], ["Cl", "2i", 0.2794, 0.0767, 0.6999]], "relaxed_in": "r²SCAN+rVV10", "starting_structure": "a calculated one from the Alexandria database"}, "ground_state": {"method": "r²SCAN+rVV10", "program": "dft", "energy_above_hull_meV_per_atom": 61}, "notes_on_the_results": {"notes": ["By their coarse meshes of k-points, the list's energies can be several meV off.", "Spins are opposed in all of the Cu–Cu pairs at 6.74 Å and in none at 7.43 Å. The spins form alternating (100) layers, 6.2 Å apart. With its spins parallel, the net moment is 1.00 μB per formula unit, which counts the spin outside the spheres too.", "This is the lowest state found from 13 collinear starts. The list's distances and energies, per Cu, are from rougher runs with fewer k-points, on the structure relaxed from parallel spins. With the full k-points, and relaxed only where that promised a gain, this state lies 1.1 meV per Cu below parallel spins. Relaxing this order promised next to no gain, so its structure is the one to which the parallel start relaxed. The list leaves out further states, from 0.0 up."]}}